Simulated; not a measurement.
{"formula": "BaAu2", "space_group": "I4_1/amd", "property": "electric field gradients and quadrupole couplings", "method": {"name": "r²SCAN", "program": "dft", "known_error": "These runs use's own PAW data, which differ from the ground state's."}, "notes": ["The gradients are for atoms at rest. Vzz is the tensor's principal value of largest size. A coupling is the size of eQVzz/h, for the isotope's tabulated quadrupole moment Q (Stone, IAEA, INDC(NDS)-0833, 2021).", "Spin–orbit coupling is left out, which can move the gradients at and beside Au. In our tests it moved some heavy elements' by next to nothing, and Bi's in Bi₂Se₃ by over half."], "caution": "Some of these results are doubtful; see the notes after them.", "values": {"sites": {"Ba": {"Vzz_1e21_V_per_m2": 4.3, "asymmetry": 0.0, "isotope": "137Ba", "quadrupole_coupling_size_MHz": 24.5, "highest_NQR_line_MHz": 12.3}, "Au": {"Vzz_1e21_V_per_m2": 32.6, "asymmetry": 0.43, "Vzz_axis": "at right angles to c", "isotope": "197Au", "quadrupole_coupling_size_MHz": 432, "highest_NQR_line_MHz": 222}}}, "structure": {"origin_choice": 2, "cell": {"a": 4.493, "c": 17.288}, "sites": [["Ba", "4a", 0, 0.75, 0.125], ["Au", "8e", 0, 0.25, 0.2959]], "relaxed_in": "r²SCAN", "starting_structure": "a calculated one from the Alexandria database"}, "ground_state": {"method": "r²SCAN", "program": "dft", "energy_above_hull_meV_per_atom": 18, "magnetic_order": "none"}, "notes_on_the_results": {"notes": ["By Löwdin's projections in the DFT code, Au's d orbitals hold 9.74 electrons, and dxy + dx²−y² − (dxz + dyz)/2 − dz² is −0.01, with z along the axis of Vzz. These counts move charge from anions to cations, so they compare only between sites with like neighbours, and to about 0.03 electron. A positive imbalance makes Vzz more positive, but uneven p orbitals, which aren't counted, often outweigh it.", "The gradient at Au is less sure than the known error says. Those of linear gold(I) were 11 to 38% too small, and those of square-planar gold(III) up to 1.9 mm/s off, most of all where the measured one is near zero.", "At Ba, a coarser mesh of k-points may change the gradient by up to a quarter, or by 0.04 × 10²¹ V/m² where it is small.", "The remaining notes are on the crystal's structure and ground state.", "The crystal lies 18 meV per atom above another structure of this formula, a measured one (COD 1510358) in space group P6/mmm."]}, "run_times": {"this_property": ["r²SCAN single point with electric field gradients (6 atoms, 2,352 k-points): 1.7 min on 4 vCPUs (Intel Xeon).", "r²SCAN single point with electric field gradients on a coarser k-mesh as a check (6 atoms, 1,125 k-points): 14 s on 4 vCPUs (Intel Xeon).", "r²SCAN single point (6 atoms, 512 k-points): 9 s on 4 vCPUs (AMD EPYC).", "Together these used 8.3 vCPU-minutes."]}}